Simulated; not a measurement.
{"formula": "MnTaO4", "space_group": "C2/m", "property": "Bader charges", "method": {"name": "r²SCAN+U (U = 1.7 eV on Mn), with Bader's analysis of the density", "program": "our DFT code", "known_error": "In our tests on over 100 crystals, our DFT code's and VASP's mean charges of an element differed by 0.01 e in the median, and by about 0.3 e at most, in perchlorates, where our DFT code's match a calculation with all the electrons."}, "notes": ["Sites are numbered by element in the order of the structure's list, and are given only where an element's atoms differ by 0.05 e or more.", "A Bader charge is not an oxidation state: in a salt it's usually smaller, and in an alloy it also counts how the atoms share the space.", "Our own script averages the atoms' charges, and gives any maximum of the density on a bond between two like atoms of a non-metal or metalloid to those atoms.", "The values leave out spin–orbit coupling.", "The remaining notes are on the crystal's structure and ground state.", "In our tests on oxides, the gap in r²SCAN with a U missed measured ones by 0.5 eV on average, and was about as often too wide as too narrow.", "r²SCAN+U can choose the wrong magnetic order, or give one to a crystal that really has none."], "caution": "The crystal's structure or ground state is in some doubt; see the notes after the results.", "structure": {"cell": {"a": 13.091, "b": 3.828, "c": 6.505, "beta": 109.33}, "sites": [["Mn", "4i", 0.1972, 0, 0.3207], ["Ta", "4i", 0.1019, 0, 0.7234], ["O", "4i", 0.05, 0, 0.3623], ["O", "4i", 0.144, 0, 0.0217], ["O", "4i", 0.251, 0, 0.6372], ["O", "4i", 0.371, 0, 0.3021]], "relaxed_in": "r²SCAN+U (U = 1.7 eV on Mn)", "starting_structure": "a calculated one from the Alexandria database"}, "values": {"mean_charges_e": {"Mn": 1.89, "Ta": 3.0, "O": -1.22}, "charges_of_unlike_sites_e": {"O1": -1.25, "O2": -1.15, "O3": -1.23, "O4": -1.27}, "mean_basin_volumes_Å3": {"Mn": 8.1, "Ta": 9.6, "O": 14.4}}, "ground_state": {"method": "r²SCAN+U", "program": "our DFT code", "energy_above_hull_meV_per_atom": 23, "magnetic_order": "antiferromagnetic"}, "notes_on_the_results": {"notes": ["The remaining notes are on the crystal's structure and ground state.", "The crystal lies 23 meV per atom above another structure of this formula, one from the Materials Project in space group P-1."]}, "run_times": {"this_property": ["Our DFT code, r²SCAN+U single point with Bader charges (12 atoms, 270 k-points, spin-polarised): 41 s on 16 vCPUs (AMD EPYC)."]}}